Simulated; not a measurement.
{"formula": "MgSe2", "space_group": "P6_3/mmc", "property": "band gap", "method": {"name": "HSE06, without phonons or spin–orbit coupling, but for the values that name the coupling", "program": "dft", "known_error": "In our tests on 27 semiconductors to which it gave under 1 eV, HSE06 missed the measured gap by 0.2 eV on average."}, "notes": ["HSE06's band edges were sought on its k-mesh, at points where the ground state's bands lie at or near their edges, and where its own levels pointed to a narrower gap. So a place that symmetry doesn't fix is usually taken from those bands, and is only rough.", "The change that spin–orbit coupling makes to the gap is from HSE06 made self-consistent with it.", "Coordinates of k are in the reciprocal axes of the conventional cell."], "caution": "The crystal's structure or ground state is in some doubt; see the notes after the results.", "structure": {"cell": {"a": 4.151, "c": 9.848}, "sites": [["Mg", "2a", 0, 0, 0], ["Se", "4f", "1/3", "2/3", 0.1293]], "relaxed_in": "r²SCAN+rVV10", "starting_structure": "a calculated one from the Alexandria database"}, "values": {"band_gap_eV": 0.7, "gap_type": "indirect", "valence_top_at": "near k = (0.23, 0, 0)", "conduction_bottom_at": "Γ", "least_direct_gap_eV": 0.84, "least_direct_gap_at": "Γ", "band_gap_with_spin_orbit_eV": 0.7, "gap_type_with_spin_orbit": "direct", "valence_top_with_spin_orbit_at": "Γ", "least_direct_gap_with_spin_orbit_eV": 0.7}, "ground_state": {"method": "r²SCAN+rVV10", "program": "dft", "energy_above_hull_meV_per_atom": 131, "band_gap_eV": 0.22, "magnetic_order": "none"}, "notes_on_the_results": {"notes": ["The remaining notes are on the crystal's structure and ground state.", "The crystal lies 131 meV per atom above another structure of this formula, one from the Materials Project in space group Pa-3."]}, "run_times": {"this_property": ["HSE06 single point with band energies, 2 runs (6 atoms, 147 k-points, bands at 3 k-points): 33 to 38 s each on 16 vCPUs (Intel Xeon).", "r²SCAN+SOC single point with band energies (6 atoms, 108 k-points, with a search for the band edges over many further k-points): 9 s on 16 vCPUs (Intel Xeon).", "HSE06+SOC single point with band energies, 2 runs (6 atoms, 147 k-points): 1.8 min (bands at 1 k-point) and 5.4 min (bands at 3 k-points) on 16 vCPUs (Intel Xeon).", "r²SCAN single point, 2 runs (6 atoms): 6 s (108 k-points) and 10 s (324 k-points) on 4 vCPUs (Intel Xeon).", "r²SCAN single point with band energies, 2 runs (6 atoms, 256 k-points): 11 s (bands at 13 k-points) and 19 s (bands at 105 k-points) on 4 vCPUs (Intel Xeon).", "Together these used 2.3 vCPU-hours."]}}